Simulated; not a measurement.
{"formula": "CaAuF5", "space_group": "P-1", "property": "relaxed structure and formation energy", "method": {"name": "r²SCAN", "program": "our DFT code", "known_error": "On oxides and halides in our tests, it missed measured formation enthalpies by 0.07 eV per atom and volumes by 1% on average. Its competing phases and elements may have used one too. Put on one zero, their energies agreed within 0.13 meV per atom in nine of ten, but about one magnetic run in fifty ended in another state."}, "notes": ["DFT took every step of the relaxation. No distortion of lower symmetry was looked for, except any that an order of spins or orbitals brings, so the crystal may be unstable against one.", "The values with spin–orbit coupling rest on a further run, with no atom moved. All the others leave it out. In our tests on six compounds, our DFT code and VASP differed by 0.01 eV per atom on average in the coupling's effect on the formation energy.", "The hull is built from a list of measured and predicted phases of these elements, in the same method. Most of those were relaxed by a learned potential and then loosely by DFT, which in a few left the potential's cell as it was.", "In our tests the cohesive energies of 22 transition metals missed by 0.4 eV per atom on average, and a compound carries its elements' errors in proportion.", "A label such as F1 counts that element's sites, in the structure's order.", "The formation energy is relative to fcc Ca, fcc Au and F₂ molecules.", "Our list of phases has no other structure of this formula, so none was compared.", "In our tests on compounds of Rh, Ir, Pd, Pt or Au with oxygen or a halogen, the gap in r²SCAN was typically 30 to 50% narrower than HSE06's, which may itself be too wide.", "With spin–orbit coupling a gap in r²SCAN is usually too narrow, so it needn't be nearer the real one than the gap without."], "caution": "Some of these results are doubtful; see the notes after them.", "structure": {"cell": {"a": 4.29, "b": 5.083, "c": 5.957, "alpha": 93.4, "beta": 101.71, "gamma": 109.5}, "sites": [["Ca", "1a", 0, 0, 0], ["Au", "1g", 0, 0.5, 0.5], ["F", "1d", 0.5, 0, 0], ["F", "2i", 0.1045, 0.3839, 0.7992], ["F", "2i", 0.2023, 0.2574, 0.3706]], "relaxed_in": "r²SCAN", "before_relaxation": {"source": "a calculated one, made by putting other elements into a structure from the Materials Project or the Crystallography Open Database and relaxing it with the learned potential PET-OMat", "space_group": "P-1", "cell": {"a": 4.335, "b": 5.382, "c": 5.996, "alpha": 92.54, "beta": 97.93, "gamma": 109.86}, "sites": [["Ca", "1a", 0, 0, 0], ["Au", "1g", 0, 0.5, 0.5], ["F", "1d", 0.5, 0, 0], ["F", "2i", 0.1064, 0.3668, 0.7867], ["F", "2i", 0.1884, 0.2698, 0.3482]]}}, "values": {"formation_energy_eV_per_atom": -2.471, "energy_above_hull_meV_per_atom": 68, "cohesive_energy_eV_per_atom": 3.89, "band_gap_eV": 2.97, "gap_is_direct": false, "least_direct_gap_eV": 3.04, "density_g_per_cm3": 4.64, "volume_Å3_per_atom": 16.96, "magnetic_order": "none", "formation_energy_with_spin_orbit_eV_per_atom": -2.489, "band_gap_with_spin_orbit_eV": 2.86, "least_direct_gap_with_spin_orbit_eV": 2.98, "dimensions_of_bonding": 3, "is_polar": false, "nearest_neighbours_Å": {"Au–F": 1.92, "Ca–F": 2.14}, "neighbours": {"Ca": "6 F (2 at 2.14, 2 at 2.31 and 2 at 2.34 Å) [CaF₆ octahedron, angles 83 to 97°]", "Au": "4 F (2 at 1.92 and 2 at 1.93 Å) [AuF₄ square]", "F1": "2 Ca at 2.14 Å (180° apart)", "F2": "1 Au at 1.92 Å and 1 Ca at 2.31 Å", "F3": "1 Au at 1.93 Å and 1 Ca at 2.34 Å"}, "shortest_distances_of_other_pairs_Å": {"Ca–Au": 3.8}, "lowest_mixture_of_other_formulas": [{"formula": "CaAu2F8", "space_group": "P4/mcc", "share_of_atoms": 0.786, "formation_energy_eV_per_atom": -2.074, "structure_is_by_analogy": true}, {"formula": "CaF2", "space_group": "Fm-3m", "share_of_atoms": 0.214, "formation_energy_eV_per_atom": -4.245, "structure_is_from": "the Materials Project"}], "energy_above_that_mixture_meV_per_atom": 68}, "notes_on_the_results": {"notes": ["Through its 6 F, Ca shares corners with 2 Ca (Ca–F–Ca 180°) and 4 Au. Through its 4 F, Au shares corners with 4 Ca.", "Started from a learned potential's guess instead, DFT relaxes the crystal into another form, which isn't clearly lower.", "No moments survive from a start with parallel spins.", "The band gap is indirect, from the zone-boundary point k = (0, 0, 0.5) to Γ. The least direct gap lies at the zone-boundary point k = (−0.5, 0.5, 0.5). Here k is in the reciprocal axes of the conventional cell."]}, "run_times": {"relaxation_and_ground_state": ["Our DFT code, r²SCAN single point, 5 runs (7 atoms): from 7 s (60 k-points) to 22 s (360 k-points) on 4 vCPUs (AMD EPYC), summing to 79 s.", "Our DFT code, r²SCAN relaxation, 4 runs (7 atoms): from 8 s (60 k-points, 2 steps) to 16 s (100 k-points, 7 steps) on 4 vCPUs (AMD EPYC), summing to 52 s.", "Our DFT code, r²SCAN single point with band energies (7 atoms, 80 k-points, bands at 245 k-points): 9 s on 16 vCPUs (AMD EPYC).", "Our DFT code, r²SCAN single point with band energies (7 atoms, 80 k-points, bands at 21 k-points): 9 s on 4 vCPUs (AMD EPYC).", "Our DFT code, r²SCAN+SOC single point with band energies, 2 runs (7 atoms, 60 k-points): 7 s (bands at 13 k-points) and 8 s (with a search for the band edges over many further k-points) on 16 vCPUs (AMD EPYC).", "Together these used 16 vCPU-minutes."]}}